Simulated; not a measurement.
{"formula": "Ca3In12Sn", "space_group": "P4/mmm", "property": "orbital make-up of the electronic states", "method": {"name": "r²SCAN, with Löwdin's projections of the states", "program": "our DFT code", "known_error": "In our tests on 61 crystals, our DFT code and VASP agreed within 0.05 eV on a centre and 1 point on a share nine times in ten, but another choice of orbitals often changes a share by 10 to 60% of itself, and typically moves a centre by 0.1 eV, or by 0.3 for an early metal's d and 0.7 for a metal's p."}, "notes": ["Our DFT code projects the states on free atoms' orbitals, made orthogonal by Löwdin's method, and our own script averages over energy, so counts and shares are approximate.", "A shell's centre is the mean energy of the middle 80% of its filled states, over all its element's atoms, and its marks are the means around their 10% and 90% points. Its count includes its share of the bonds, so a formally empty shell has one too.", "Energies are from the Fermi level, and states are counted down to −17 eV. A shell may have gaps between its marks, so its centre is a mean and needn't be a level. Weight in a distant band can pull a mark far out, and the centre too.", "Densities of states are of both spins, and are converged to about 5%, except beside narrow peaks and in dips. Those at the Fermi level are averaged over about 0.1 eV, so beside a steep edge they take in its tail.", "The rest of the states lies in shells that aren't named, such as most elements' outer s, or in no orbital, as between the atoms. Most metals' empty p shells aren't projected on, so their neighbours' counts and shares take in part of that weight.", "The empty d shell of Ca is projected on for the shares, and not for the counts.", "The d shell of Ca is wide enough to take in part of the neighbours' states, so its weight at the Fermi level can be too high.", "These states are calculated without spin–orbit coupling, which would split In 5p and Sn 5p.", "The remaining notes are on the crystal's structure and ground state.", "r²SCAN puts grey tin, the reference for Sn, about 0.1 eV per atom too far below white tin, the metal (against the real difference in Mehl et al., arXiv:2010.07168). So a metal's formation energy can be about 0.1 eV too high for each Sn atom, as our fit to measured intermetallics also finds, with a wide scatter. That changes its energy above the hull only where elemental Sn is a competing phase."], "values": {"filled_shells": {"In 5s": {"electrons_per_atom": 1.3, "centre_eV": -4.93, "lower_mark_eV": -8.1, "upper_mark_eV": -1.4}, "In 5p": {"electrons_per_atom": 2.0, "centre_eV": -2.96, "lower_mark_eV": -7.3, "upper_mark_eV": -0.5}, "Sn 5s": {"electrons_per_atom": 1.6, "centre_eV": -6.33, "lower_mark_eV": -9.6, "upper_mark_eV": -1.4}, "Sn 5p": {"electrons_per_atom": 2.2, "centre_eV": -3.39, "lower_mark_eV": -7.4, "upper_mark_eV": -0.7}}, "states_at_the_fermi_level_per_eV_per_atom": 0.46, "mean_states_per_eV_per_atom_in_ranges_from_the_fermi_level": {"−1.5 to 0 eV": 0.46, "−0.3 to 0 eV": 0.41, "0 to 0.3 eV": 0.44, "0 to 1.5 eV": 0.47}, "shares_at_the_fermi_level_percent": {"In 5p": 55, "In 5s": 17, "Ca 3d": 17, "Sn 5p": 6, "Sn 5s": 1, "the rest": 3}, "states_at_the_fermi_level_per_eV_per_atom_of_its_element": {"Ca 3d": 0.42, "In 5s": 0.11, "In 5p": 0.34, "Sn 5s": 0.11, "Sn 5p": 0.41}}, "structure": {"cell": {"a": 4.694, "c": 18.904}, "sites": [["Ca", "1a", 0, 0, 0], ["Ca", "2g", 0, 0, 0.2491], ["In", "1c", 0.5, 0.5, 0], ["In", "1d", 0.5, 0.5, 0.5], ["In", "2h", 0.5, 0.5, 0.244], ["In", "4i", 0, 0.5, 0.1243], ["In", "4i", 0, 0.5, 0.3748], ["Sn", "1b", 0, 0, 0.5]], "relaxed_in": "r²SCAN", "starting_structure": "a calculated one from the Alexandria database"}, "ground_state": {"method": "r²SCAN", "program": "our DFT code", "energy_above_hull_meV_per_atom": 58, "magnetic_order": "none"}, "notes_on_the_results": {"notes": ["Within 1.5 eV of the Fermi level the density of states, per eV and atom and averaged over about 0.1 eV, is highest (0.54) at +0.65 eV. Within 1.5 eV of the Fermi level it is lowest (0.41) at −0.20 eV."]}, "run_times": {"this_property": ["Our DFT code, r²SCAN single point with density of states, 2 runs (16 atoms, 192 k-points, 784-point k-mesh for the density of states): 28 to 45 s each on 16 vCPUs.", "Of these, the runs added for the analysis of the shells (methods run: r²SCAN) used 12 vCPU-minutes.", "Of these, the runs added for the analysis of the Fermi level (methods run: r²SCAN) used 7.5 vCPU-minutes.", "A calculation may also rest on runs that weren't added for it."]}}